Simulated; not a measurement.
{"material": "amorphous SiO₂/largely crystalline HfO₂ with an oxide layer of 75% Pa and 25% Nb", "family": "dipole layers between amorphous silica and largely crystalline hafnia", "design": {"dopant": "Nb", "codopant": "Pa", "share": 75}, "added_cations_1e14_per_cm2": {"Nb": 1.81, "Pa": 5.44}, "method": "Learned potentials made this structure. NEP89 quenched the two films, and PET-MAD relaxed them, and then, with every mass set to 25 u, melted the middle of the stack at 5000 K, held it at 3200 K for 4.5 ps, cooled it to 1400 K in 9 ps and then to 100 K, and relaxed it. r²SCAN at 500 eV (PAW, Γ point, dipole correction) then relaxed it for up to 12 steps, towards 0.12 eV/Å. Atoms tagged 0 stayed where the potentials put them, and those tagged 2 moved as one body. The undoped stacks' and crystalline oxides' values were calculated beforehand in the DFT code, with the same PAW files. A threshold shift is the vacuum step of a blank, which is the same stack with a layer of HfO₂, less this stack's.", "check_against_measurements": "This method missed its check: for six elements, differences between mean shifts were 0.32 V off, where 0.25 was allowed and predicting no change gives 0.44. That supports a large change's direction, and not its size. The other quantities are unchecked. No measured shift was compared for Nb. No measured shift was compared for Pa.", "limits": "There is no silicon channel, gate metal or fixed charge, and the layer was put at the interface by hand. The potentials have no explicit long-range electrostatics. PET-MAD's energies favour large dipoles more than r²SCAN's do, so it probably exaggerates differences between layers. The slab's free faces can set its gap. The melt's height is fixed by an assumed volume for each oxide, which the added thickness mostly repeats.", "note": "This is one small glass. Its step scatters from glass to glass by 0.6 to 1.2 V, depending on the layer, so only the mean of many is a prediction. A state's shares are as the DFT code divides it among the atoms, and another division would give other shares.", "zero_of_the_shifts": "The blank only adds HfO₂ to HfO₂, which should shift nothing, yet its vacuum step lies 0.26 ± 0.05 V from that of the stack with no layer, for an unknown cause. So the zero of these shifts is unsure by about that much, and those from the blank were mostly more negative than the measured ones. This layer's mean shift is negative from the blank and positive from the stack with no layer, so the calculation doesn't show which way it moves a threshold.", "threshold_shift_of_all_cells_V": {"mean": -0.155, "standard_error": 0.06, "cells": 128, "mean_from_the_stack_with_no_layer": 0.11}, "r2SCAN": {"vacuum_step_hafnia_less_silica_eV": -1.478, "slab_gap_eV": 2.745, "highest_filled_state_shares": {"O": 0.95, "Si": 0.0, "Hf": 0.05, "Pa": 0.0, "Nb": 0.0}, "lowest_empty_state_shares": {"O": 0.12, "Si": 0.0, "Hf": 0.0, "Pa": 0.87, "Nb": 0.01}, "threshold_shift_V": -0.092, "largest_force_left_eV_per_angstrom": 0.12, "dopants": {"Nb": {"effective_coordination_number": 5.09, "oxygen_bond_angstrom": 1.949, "share_of_its_oxygens_on_Si": 0.0, "share_of_its_oxygens_on_Hf": 0.73}, "Pa": {"effective_coordination_number": 5.58, "oxygen_bond_angstrom": 2.185, "share_of_its_oxygens_on_Si": 0.23, "share_of_its_oxygens_on_Hf": 0.58}}, "Si_O_Si_bridges": 43, "oxygens_on_one_Si": 10, "O_O_bonds": 0}, "structure_from_the_learned_potentials": {"cell_angstrom": [10.5, 10.5, 30.0], "elements": "O Si Si O O Si Si O O Si O O O O O O Si Si O O O O O Si O O O O O Si O O Si Si Si O O O O O Si O Si O O Si O Si O O O O O O Si Si Si O Si O Si O O O O O Si Si Si O O O O O O O Hf O O Hf Hf O Hf O Hf O O Hf O O O Hf O O Hf O Hf O O Hf O O O O Hf O O O Hf Hf O O O Hf O Hf O Hf O O O Hf O Hf O Hf O O O Hf O O Hf O O Hf O Hf O O O Hf O O O O O Pa Pa O Pa Pa O O O O O Pa Nb O O O O O O Pa O Nb O O O O", "tags": "0111011010010010000011001111000001011000110100110100011000110100110110001221211212112121121222211112112222122112222121112112211212111221221121221111111111111111111111111111", "positions_angstrom": [[3.617, 1.126, 7.478], [0.882, 1.556, 11.469], [10.042, 0.637, 14.06], [7.762, 0.85, 10.156], [2.63, 7.328, 5.652], [6.974, 6.05, 12.04], [3.652, 1.433, 11.324], [6.095, 4.151, 5.889], [4.21, 7.268, 18.214], [1.507, 3.139, 6.274], [9.418, 0.23, 6.105], [1.839, 8.014, 10.116], [2.141, 4.634, 6.035], [0.182, 6.115, 6.097], [6.171, 2.923, 10.232], [10.441, 2.784, 5.942], [6.279, 2.517, 6.079], [1.749, 6.162, 6.428], [7.219, 9.412, 6.957], [8.988, 1.961, 8.028], [6.344, 4.74, 12.812], [1.592, 8.201, 12.632], [2.459, 2.173, 5.378], [8.832, 9.543, 7.058], [1.373, 7.911, 18.766], [4.091, 8.538, 11.077], [9.782, 7.872, 11.212], [1.445, 4.974, 13.099], [9.32, 8.074, 6.662], [2.61, 7.685, 8.747], [4.846, 8.746, 6.418], [6.202, 2.205, 7.678], [6.778, 5.261, 6.879], [10.411, 8.244, 12.685], [9.443, 6.507, 7.033], [10.482, 1.041, 10.204], [5.125, 0.744, 11.179], [1.699, 2.822, 7.869], [9.465, 6.393, 8.665], [7.808, 2.2, 5.627], [0.325, 4.376, 12.043], [5.828, 6.649, 11.06], [3.26, 8.761, 6.195], [0.194, 5.462, 10.838], [5.09, 1.649, 5.362], [9.194, 1.832, 6.404], [2.29, 0.803, 12.004], [2.685, 7.744, 11.491], [9.324, 9.931, 8.557], [8.161, 5.847, 10.954], [3.969, 6.852, 9.061], [2.619, 8.9, 7.673], [6.53, 4.688, 8.379], [10.101, 7.088, 13.813], [6.57, 1.562, 11.021], [3.077, 2.262, 8.505], [6.088, 8.315, 7.324], [6.265, 6.781, 6.834], [9.528, 6.454, 10.337], [2.927, 1.526, 9.88], [3.602, 1.123, 5.847], [6.118, 2.801, 15.16], [8.343, 5.433, 6.534], [1.749, 6.509, 8.035], [3.241, 6.246, 11.807], [7.391, 7.068, 13.254], [5.746, 3.326, 8.756], [9.142, 0.876, 9.28], [5.037, 7.614, 10.072], [5.972, 8.356, 8.957], [3.092, 10.142, 5.345], [4.138, 3.494, 8.605], [0.616, 4.27, 15.422], [0.273, 7.898, 22.632], [0.321, 9.649, 24.587], [4.222, 9.67, 20.298], [1.687, 9.647, 23.112], [10.29, 6.606, 16.423], [3.663, 6.399, 14.55], [6.936, 2.64, 23.13], [0.169, 7.991, 20.52], [5.525, 0.895, 22.642], [2.491, 6.16, 18.989], [1.496, 2.769, 20.802], [9.528, 4.391, 24.222], [1.667, 0.938, 19.005], [8.38, 9.645, 24.652], [4.956, 4.471, 20.599], [1.577, 8.418, 15.724], [8.047, 4.39, 22.844], [3.908, 2.913, 11.938], [6.936, 6.141, 23.13], [3.123, 9.645, 24.646], [8.382, 6.144, 24.652], [1.687, 2.646, 23.109], [6.642, 9.636, 21.08], [5.172, 7.981, 20.484], [1.364, 6.168, 20.905], [9.89, 9.615, 13.402], [6.939, 9.642, 23.126], [0.742, 0.731, 15.189], [3.396, 4.305, 19.154], [5.566, 2.64, 24.602], [5.52, 4.39, 22.644], [1.686, 6.147, 23.112], [2.802, 7.898, 22.828], [3.974, 6.31, 20.563], [8.051, 7.892, 22.838], [9.526, 7.893, 24.222], [10.452, 4.478, 20.512], [0.056, 2.618, 17.175], [5.522, 7.886, 22.643], [8.381, 2.64, 24.655], [9.528, 0.894, 24.221], [5.567, 6.139, 24.603], [8.055, 2.32, 19.43], [0.271, 4.396, 22.63], [5.314, 0.834, 20.497], [0.769, 4.886, 18.706], [6.799, 0.684, 19.063], [0.323, 2.646, 24.588], [7.632, 6.049, 19.376], [6.711, 2.571, 20.947], [4.269, 4.394, 24.224], [5.566, 9.643, 24.593], [0.253, 0.835, 20.504], [6.482, 6.052, 21.039], [2.804, 0.895, 22.826], [8.792, 4.284, 19.216], [4.269, 7.894, 24.224], [1.37, 9.616, 21.028], [9.298, 6.322, 20.541], [7.876, 3.137, 13.79], [2.8, 4.399, 22.828], [0.322, 6.144, 24.588], [7.988, 9.604, 19.531], [0.275, 0.9, 22.63], [4.271, 0.893, 24.222], [7.631, 2.858, 17.446], [6.766, 7.924, 19.179], [8.053, 0.893, 22.835], [1.564, 2.52, 15.768], [3.124, 2.646, 24.639], [3.124, 6.148, 24.643], [2.894, 2.65, 17.192], [9.425, 3.974, 12.75], [10.473, 1.476, 12.767], [3.87, 4.634, 13.106], [1.404, 6.292, 14.977], [8.868, 8.837, 16.018], [5.556, 3.057, 17.028], [9.564, 4.37, 17.048], [4.082, 2.515, 20.818], [4.58, 1.657, 18.629], [7.108, 1.937, 12.456], [9.404, 8.339, 18.699], [8.012, 6.084, 17.366], [8.038, 6.991, 15.297], [4.507, 6.732, 16.423], [5.327, 5.124, 16.432], [8.288, 4.788, 15.151], [9.544, 2.556, 20.781], [2.53, 6.002, 16.832], [5.965, 7.742, 15.846], [9.309, 0.698, 19.004], [0.185, 8.812, 17.087], [8.798, 1.526, 14.611], [2.83, 2.389, 19.195], [6.129, 4.487, 18.983], [9.375, 9.583, 20.945], [1.109, 3.148, 11.292], [3.132, 3.417, 14.597]]}, "structure_after_r2SCAN": {"cell_angstrom": [10.5, 10.5, 30.0], "elements": "O Si Si O O Si Si O O Si O O O O O O Si Si O O O O O Si O O O O O Si O O Si Si Si O O O O O Si O Si O O Si O Si O O O O O O Si Si Si O Si O Si O O O O O Si Si Si O O O O O O O Hf O O Hf Hf O Hf O Hf O O Hf O O O Hf O O Hf O Hf O O Hf O O O O Hf O O O Hf Hf O O O Hf O Hf O Hf O O O Hf O Hf O Hf O O O Hf O O Hf O O Hf O Hf O O O Hf O O O O O Pa Pa O Pa Pa O O O O O Pa Nb O O O O O O Pa O Nb O O O O", "tags": "0111011010010010000011001111000001011000110100110100011000110100110110001221211212112121121222211112112222122112222121112112211212111221221121221111111111111111111111111111", "positions_angstrom": [[3.617, 1.126, 7.478], [0.958, 1.464, 11.437], [10.046, 0.5, 13.992], [7.797, 0.816, 10.137], [2.63, 7.328, 5.652], [6.953, 5.94, 11.989], [3.69, 1.291, 11.255], [6.095, 4.151, 5.889], [4.204, 6.914, 18.233], [1.507, 3.139, 6.274], [9.418, 0.23, 6.105], [1.857, 8.003, 10.129], [2.141, 4.634, 6.035], [0.182, 6.115, 6.097], [6.191, 2.88, 10.214], [10.441, 2.784, 5.942], [6.279, 2.517, 6.079], [1.749, 6.162, 6.428], [7.219, 9.412, 6.957], [8.988, 1.961, 8.028], [6.307, 4.618, 12.731], [1.575, 8.05, 12.641], [2.459, 2.173, 5.378], [8.832, 9.543, 7.058], [1.28, 7.584, 18.702], [4.105, 8.447, 11.139], [9.781, 7.765, 11.177], [1.392, 4.912, 13.075], [9.32, 8.074, 6.662], [2.61, 7.685, 8.747], [4.846, 8.746, 6.418], [6.202, 2.205, 7.678], [6.778, 5.261, 6.879], [10.393, 8.126, 12.647], [9.443, 6.507, 7.033], [10.509, 1.024, 10.186], [5.15, 0.611, 11.021], [1.699, 2.822, 7.869], [9.465, 6.393, 8.665], [7.808, 2.2, 5.627], [0.322, 4.264, 11.987], [5.835, 6.578, 11.009], [3.26, 8.761, 6.195], [0.184, 5.344, 10.781], [5.09, 1.649, 5.362], [9.194, 1.832, 6.404], [2.348, 0.65, 11.948], [2.686, 7.646, 11.489], [9.324, 9.931, 8.557], [8.162, 5.736, 10.934], [3.969, 6.852, 9.061], [2.619, 8.9, 7.673], [6.53, 4.688, 8.379], [10.042, 6.98, 13.769], [6.565, 1.484, 10.95], [3.077, 2.262, 8.505], [6.088, 8.315, 7.324], [6.265, 6.781, 6.834], [9.521, 6.36, 10.312], [2.901, 1.494, 9.86], [3.602, 1.123, 5.847], [6.132, 2.638, 15.061], [8.343, 5.433, 6.534], [1.749, 6.509, 8.035], [3.206, 6.123, 11.756], [7.354, 6.925, 13.233], [5.746, 3.326, 8.756], [9.167, 0.872, 9.265], [5.048, 7.588, 10.067], [5.972, 8.356, 8.957], [3.092, 10.142, 5.345], [4.138, 3.494, 8.605], [0.602, 4.127, 15.413], [0.085, 7.537, 22.519], [0.134, 9.288, 24.474], [4.086, 9.287, 20.131], [1.5, 9.287, 22.999], [10.214, 6.465, 16.356], [3.597, 6.141, 14.517], [6.748, 2.28, 23.017], [0.018, 7.647, 20.427], [5.337, 0.535, 22.529], [2.384, 5.833, 18.948], [1.326, 2.431, 20.628], [9.34, 4.031, 24.109], [1.528, 0.579, 18.854], [8.192, 9.284, 24.539], [4.822, 4.065, 20.488], [1.544, 8.21, 15.711], [7.86, 4.03, 22.731], [4.0, 2.75, 11.898], [6.748, 5.781, 23.017], [2.935, 9.285, 24.533], [8.194, 5.784, 24.539], [1.499, 2.286, 22.996], [6.478, 9.281, 20.956], [5.045, 7.602, 20.34], [1.209, 5.817, 20.805], [9.846, 9.513, 13.3], [6.752, 9.282, 23.013], [0.716, 0.51, 15.145], [3.255, 3.954, 19.054], [5.378, 2.28, 24.49], [5.333, 4.03, 22.531], [1.498, 5.787, 22.999], [2.614, 7.537, 22.715], [3.835, 5.923, 20.506], [7.863, 7.532, 22.726], [9.338, 7.533, 24.109], [10.329, 4.129, 20.404], [0.036, 2.38, 17.063], [5.334, 7.526, 22.53], [8.193, 2.28, 24.542], [9.34, 0.534, 24.108], [5.379, 5.779, 24.49], [7.906, 2.004, 19.352], [0.083, 4.036, 22.518], [5.152, 0.455, 20.376], [0.65, 4.592, 18.598], [6.674, 0.362, 18.964], [0.136, 2.286, 24.475], [7.512, 5.664, 19.27], [6.515, 2.244, 20.842], [4.081, 4.034, 24.111], [5.378, 9.283, 24.48], [0.103, 0.493, 20.389], [6.323, 5.652, 20.901], [2.617, 0.534, 22.713], [8.707, 3.931, 19.095], [4.082, 7.533, 24.111], [1.204, 9.28, 20.903], [9.149, 5.982, 20.422], [7.846, 3.012, 13.706], [2.613, 4.039, 22.715], [0.134, 5.784, 24.476], [7.856, 9.273, 19.438], [0.088, 0.54, 22.517], [4.083, 0.533, 24.11], [7.587, 2.515, 17.32], [6.711, 7.554, 19.094], [7.865, 0.533, 22.722], [1.531, 2.332, 15.635], [2.936, 2.286, 24.526], [2.936, 5.787, 24.53], [2.882, 2.332, 17.034], [9.422, 3.809, 12.648], [10.594, 1.374, 12.77], [3.84, 4.481, 13.008], [1.333, 6.152, 14.925], [8.867, 8.664, 15.968], [5.525, 2.671, 16.941], [9.501, 4.093, 16.96], [3.873, 2.112, 20.696], [4.47, 1.32, 18.519], [7.036, 1.803, 12.423], [9.348, 8.077, 18.62], [7.984, 5.763, 17.292], [8.035, 6.828, 15.251], [4.424, 6.385, 16.412], [5.125, 4.727, 16.433], [8.309, 4.652, 15.045], [9.374, 2.209, 20.702], [2.472, 5.813, 16.793], [5.931, 7.33, 15.825], [9.189, 0.371, 18.889], [0.161, 8.646, 17.103], [8.813, 1.429, 14.509], [2.694, 2.039, 19.052], [6.036, 4.012, 18.863], [9.205, 9.256, 20.867], [1.207, 3.065, 11.311], [3.017, 3.243, 14.423]]}, "run_times": ["melt and quench of 2 cells with the learned potential PET-MAD, 64 runs (172 atoms): 2,257 to 5,533 s each on 4 vCPUs (AMD EPYC, Intel Xeon).", "r²SCAN relaxation, 128 runs (172 atoms): 308 to 2,374 s each on 16 vCPUs (AMD EPYC, Intel Xeon).", "HSE06 single point, 4 runs (172 atoms): 555 to 691 s each on 16 vCPUs (AMD EPYC)."]}